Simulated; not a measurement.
{"formula": "BaMoO4", "space_group": "I4_1/a", "property": "point defect", "of": {"defect": "V on Mo's site"}, "method": {"name": "DD-RSH-CAM supercell at one k-point, with the atoms held where r²SCAN left them after a search in PBEsol, and corrected for its size", "program": "VASP 6.6.1, with our DFT code for the band gap and the permittivities, and pydefect 0.10.1 for the correction", "known_error": "Only four levels of V to Ni in semiconductors were checked, which were 0.5 eV from measured ones on average and up to 1.2."}, "notes": ["Charges from +3 to −1 were calculated, in a supercell of 60 atoms whose images lie 10.9 Å apart. There, at one mean-value k-point, away from Γ, VASP relaxed 21 defect structures with PBEsol, and then, with r²SCAN, the best at each charge that the defect held. A relaxation stops, often at its first step in the second functional, once it is predicted to gain under 4 meV more in the first or 8 meV in the second, and that gain is counted. One that runs out of steps may have up to 50 meV left. The size correction (after Kumagai and Oba) uses a static permittivity of 8.0 to 10.2 by axis.", "Where V has a partly filled d or f shell, its levels are less sure, since its structures and spins are r²SCAN's, and a hybrid too can misplace such a shell.", "This V has no valence electron left to give once the defect's charge is −1, so at +1 the further holes are on the host's atoms, some of which may have formed a new bond. Only the nearest neighbours are listed, so longer bonds may be left out.", "The remaining notes are on the crystal's structure and ground state.", "In a wide-gap oxide of Ti, V, Nb, Ta, Mo or W, the gap in r²SCAN is typically 0 to 15% below the measured edge of absorption, by our tests."], "caution": "Some of these results are doubtful; see the notes after them.", "values": {"host_band_gap_eV": 7.45, "stable_charges": [2, 1, -1], "further_charges_may_be_stable": true, "transition_levels": [{"charges": "+2/+1", "above_valence_band_eV": 2.19, "below_conduction_band_eV": 5.25}, {"charges": "+1/-1", "above_valence_band_eV": 3.1, "below_conduction_band_eV": 4.35}]}, "structure": {"origin_choice": 2, "cell": {"a": 5.616, "c": 12.758}, "sites": [["Ba", "4a", 0, 0.25, 0.125], ["Mo", "4b", 0, 0.25, 0.625], ["O", "16f", 0.1208, 0.0177, 0.7025]], "relaxed_in": "r²SCAN", "starting_structure": "a measured one from the Crystallography Open Database"}, "ground_state": {"method": "r²SCAN", "program": "our DFT code", "energy_above_hull_meV_per_atom": 0, "magnetic_order": "none"}, "notes_on_the_results": {"notes": ["VASP then ran DD-RSH-CAM on five of the defect's structures and on the perfect cell, with the atoms held. Those are the states that were stable in r²SCAN or might become so, and the hybrid hasn't tested any other charge. The valence-band top is the perfect cell's highest level, moved by r²SCAN's step from its k-point to the true top, and the gap of 7.4 eV is DD-RSH-CAM's by our DFT code. DD-RSH-CAM's share of exact exchange falls from 100% at short range to 30% at long range, which is the inverse of the crystal's electronic permittivity, and is half way between at 0.4 Å. Where a band edge is made of d levels whose shell isn't full, DD-RSH-CAM's gap can be far too wide: by 1 to 3 eV in the monoxides from MnO to NiO (Liu et al., 2020, J. Phys.: Condens. Matter 32, 015502). In our tests it is 0.7 eV too wide in TiO₂, whose shell is empty, and in LiCoO₂, whose cobalt has no moment, it is 6.5 eV where HSE06 gives 4.2.", "As the Fermi level rises through the gap, the defect's charge goes from +2 to +1, then −1. (+2/+1) lies 2.19 eV above the valence-band top and 5.25 eV below the conduction-band bottom. (+1/−1) lies 3.10 eV above the valence-band top and 4.35 eV below the conduction-band bottom. It takes more than one electron at once, but there the charge 0 lies 0.05 eV higher, so near that a negative U isn't shown.", "Counting from the valence-band top, the study from r²SCAN's energies, in HSE06's gap of 5.6 eV, has (+2/+1) at 0.92 eV; (+1/0) unsettled at 1.44 eV; (0/−1) at 1.95 eV. That puts (+2/+1) 4.66 eV and (0/−1) 3.63 eV below HSE06's conduction-band bottom. That study's energy at a charge of 0 isn't plain r²SCAN's, whose self-interaction tends to spread a carrier. The trapped hole's energy is taken from its orbital, as calculated in the same structure without that carrier.", "At a charge of −1, it has 4 O at 1.73 Å, where Mo had 4 O at 1.77 Å. At a charge of +1, it has 5 O at 1.66 to 1.96 Å, where Mo had 4 O at 1.77 Å, and lies 0.9 Å off the site, and one O atom has moved 1.4 Å off its site. At a charge of +2, with one unpaired electron and 88% of the atoms' spin on two O, it has 5 O at 1.63 to 1.97 Å, where Mo had 4 O at 1.77 Å, and lies 1.0 Å off the site, and one O atom has moved 1.5 Å off its site.", "At a charge of 0, DD-RSH-CAM leaves a force of 2.0 eV/Å, net of any in the perfect cell, on an atom of a localised state that misses being stable by 0.05 eV, so that state might gain up to some tenths of an eV by relaxing. With self-interaction taken out, the study in r²SCAN traps a hole 1.95 eV from the valence-band top, at a charge of 0. Methods can differ by half an eV or more on such a carrier, even on one structure.", "The remaining notes are on the crystal's structure and ground state.", "Learned potentials relaxed some other structures of this formula and put them higher, and DFT didn't calculate them, so one may still be lower."]}, "run_times": {"this_property": ["Our DFT code, r²SCAN DFPT permittivity and Born charges with their ground state (12 atoms, 4×4×4 k-mesh, 4×4×4 k-mesh for the density and further k-points of its own for the field's response): 9 s on 16 vCPUs (AMD EPYC).", "Our DFT code, RPA@r²SCAN dielectric matrix at one q-point with its ground state (12 atoms, 4 k-points, 839 empty bands, 150 eV screening cutoff): 13 s on 16 vCPUs (AMD EPYC).", "Our DFT code, DD-RSH-CAM single point (12 atoms, 32 k-points): 22 s on 16 vCPUs (AMD EPYC).", "Our DFT code, DD-RSH-CAM's screened stand-in single point with band energies (12 atoms, 32 k-points, bands at 1 k-point): 33 s on 16 vCPUs (AMD EPYC).", "Our DFT code, r²SCAN single point (12 atoms, 4×4×4 k-mesh): 4 s on 4 vCPUs (AMD EPYC).", "Our DFT code, HSE06 single point with band energies (12 atoms, 32 k-points, bands at 1 k-point): 16 s on 16 vCPUs (AMD EPYC).", "Our DFT code, r²SCAN single point with band energies (12 atoms, 5×5×5 k-mesh, bands at 4 k-points): 7 s on 4 vCPUs (Intel Xeon).", "Our DFT code, r²SCAN DFPT Γ-point phonons, permittivity and Born charges with their ground state (12 atoms, 4×4×4 k-mesh, 4×4×4 k-mesh for the density and further k-points of its own for the field's response): 12 s on 16 vCPUs (AMD EPYC).", "pydefect, finite-size charge corrections, 31 runs: 1 to 3 s each on 4 vCPUs, summing to 69 s.", "Its runs, timed or not, include those on the perfect crystal, and the semilocal search for the defect's structures."]}}